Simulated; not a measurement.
{"step": "Si3H8* → SiH3SiH2* + SiH3*", "covered_by": "Cl*, 6 in the cell, or 5.7 a nm²", "face": "δ-Ni₂Si(100)", "about": "Part of a network of reactions for the thermal atomic layer deposition of Ni2Si on itself. The slab was cut from the crystal at rev-vdW-DF2's lattice (a = 5.016, b = 3.715, c = 7.040 Å), and is 6.9 Å thick, with its lowest 44% of atoms held and Ni outermost. In rev-vdW-DF2 it had the lowest surface energy, by only 1 to 3%, of 57 endings of 9 low-index faces that aren't polar, each in its smallest cell, at chemical potentials midway between those of the film's equilibria with its two neighbouring solids. In rev-vdW-DF2's tests of this slab with Cl, CO and an adatom, a finer k-mesh than the energies' moved an energy of adsorption by up to 0.007 eV (0.5%), a wider cell (where the site was the same) by 0.009 eV (0.7%), and more held layers by 0.07 eV (5.0%), where the percentages are of those energies' mean size. The film is taken to be this form of the crystal, though it may grow in another, or be amorphous.", "method": "Plane-wave PAW DFT in our DFT code. rev-vdW-DF2 made the structures and vibrations, from starts that learned potentials proposed, and r²SCAN+rVV10, optB88-vdW and RPBE are single points on those structures. optB88-vdW is close kin to rev-vdW-DF2, so their agreement shows little. RPBE has no dispersion, so it binds large fragments too weakly, to the slab and to each other. A star marks what is adsorbed. Energies are electronic, with no zero-point energy unless they say so. PET-MAD ran with D3 dispersion. The slab is Ni48Si24, with its lowest 32 atoms held, in a cell of 1.05 nm² by 25 Å, with a dipole correction. Its k-mesh is 2×2 shifted for structures and 3×3 for energies, which are extrapolated from a Gaussian smearing of 0.2 eV. Each energy had a search for lower electronic states. rev-vdW-DF2's also tested for a magnet, and the other methods have spin only where it found one. In a bond or a structure the slab's atoms are marked (s) and the layer's (l), and z is from the slab's highest atom under the layer alone. Atoms count as bonded within 1.22 times the sum of their covalent radii plus 0.1 Å, and hollows of different stacking aren't told apart. Wavenumbers are with the slab held still, so by the reduced mass the stretch of a bond to one of its atoms is too low, by up to about half where that atom is much the lighter. The layer is held still too, so the stretch of a heavy atom's bond to one of its light atoms can be several times too low. The layer's copies are spectators, and whatever the equation names is added to them. Every structure has that same count, which stay whole on the slab but are arranged anew, and its energy is taken against the layer alone, as its own search arranged it, which needn't be the lowest way. What is added can squeeze the spectators into the rest of a small cell, which can cost more than on a wide face at this coverage. Only a metal atom that is added, bare or in a complex, may bond to spectators, and not if one of its ligands is their like. Any other bond to one counts as another species, and so as another step. Whether such a layer would form, or last at a process's temperature, isn't tested here. Each reactant and product is at its lowest found, in a cell of its own with the whole layer. But Si3H8* was sought by landing the free molecule, so a lower form may lie behind a barrier. A path may pass through such a form, and the values still count from the given one.", "the_layer_alone_in_rev-vdW-DF2": {"copies_by_their_bonds": {"Cl to 2 Ni": 4, "Cl to 1 Ni and 1 Si": 2}}, "search": "The learned potential PET-MAD began 18 scans and 40 guesses with the bonds half made, tried tops in 64 further arrangements of the spectators, and refined the lowest. DFT tried 2 of its lowest paths, and a lower one may exist. Moves between sites, of the spectators too, are taken to be faster than the step.", "known_errors": ["Against 15 barriers of small molecules on Ru, Rh, Ir and NiAl, derived from measurements (three are those of functionals that match molecular beams, one of them RPBE), the mean absolute error was 0.41 eV (46% of the mean size) in rev-vdW-DF2, 0.50 (55%) in r²SCAN+rVV10, 0.35 (39%) in optB88-vdW and 0.16 (18%) in RPBE. On average rev-vdW-DF2 put the 7 from the gas 0.56 eV (77%) too low, the 5 splittings on the surface 0.29 eV (31%) too low and the 3 recombinations 0.28 eV (22%) too high. In rev-vdW-DF2, 29 differences between them of over 0.2 eV (0.87 on average) were 58% off, and 86% had the right sign. So rev-vdW-DF2 missed our pass mark (0.2 eV and 25%, with differences under 50% off and 85% right in sign). RPBE met it. Trends between faces are barely tested. No measured case had a halogen, a precursor or a large ligand, or was on Mo or a silicide.", "That check is of clean faces. Among spectators only two values were checked, water's binding among O on Ru and CO's barrier to burning among O on Rh (with 0.44 of a layer, against the measured 0.5), and the mean absolute error was 0.18 eV (20% of the mean size) in rev-vdW-DF2, 0.33 (37%) in r²SCAN+rVV10, 0.18 (21%) in optB88-vdW and 0.27 (30%) in RPBE. These are too few for a pass.", "A lower arrangement may exist. A fragment that is no step's reactant has seldom had such a start.", "Of 161 random states and tops on covered faces, a search twice as long from another seed found one lower by over 0.1 eV for 29 (18%), by 1.12 eV at most, and only a higher one for 25. It found one for 1 of the 2 that had none.", "In 14 random cases with no spin in the narrower cells, VASP's r²SCAN+rVV10 gave the saddles' heights over their two ends within 0.008 eV of this program's on average (1.0% of their mean size), and 0.04 eV at worst."], "outcome": "On the lowest proposed path DFT couldn't converge this step's saddle, so the barrier is only an estimate, which may be too high or too low. The top is no stationary point: DFT relaxed it with its reacting coordinates held where PET-MAD's path was highest, and with springs on any other bond within the adsorbate that was about to part. ", "reaction_energy_eV": {"clean": {"rev-vdW-DF2": -1.29, "r²SCAN+rVV10": -1.56, "optB88-vdW": -1.07, "RPBE": -1.13}}, "entrance": "PET-MAD pressed the molecule through the layer onto the slab and lifted it off in several ways, and DFT relaxed only the highest point of the lowest one or two, with the height of its centre held and springs that keep its bonds from stretching far, which can raise it. A point whose layer then moved by over 0.8 Å is passed over, so the easiest way in may be lower. It lay 3.6 Å from the slab, and at -0.31 eV against the free molecule in rev-vdW-DF2. So no clear barrier over the gas was seen, but the potential may hide one further in.", "in_rev-vdW-DF2": {"apart": {"Si3H8*": "Si to 2 Ni; H to 1 Ni (×2)", "SiH3SiH2*": "Si to 3 Ni and 1 Si; H to 1 Ni (×2); Si to 2 Ni", "SiH3*": "Si to 2 Ni; H to 1 Ni"}, "at_the_top": {"bonds_to_the_slab_Å": {"Si1–Ni(s)": [2.27, 2.28], "Si1–Si(s)": [2.64], "H3–Ni(s)": [1.67], "Si5–Ni(s)": [2.28, 2.29], "Si5–Si(s)": [2.53], "H6–Ni(s)": [1.69], "H7–Ni(s)": [1.63]}, "own_bonds_Å": {"Si1–H2": 1.53, "Si1–H3": 1.59, "Si1–H4": 1.49, "Si5–H6": 1.61, "Si5–H7": 1.62, "Si5–Si8": 2.34, "Si8–H9": 1.49, "Si8–H10": 1.49, "Si8–H11": 1.49}, "bader_charge_e": 0.28, "bader_charges_e": {"Si1": 1.85, "Si5": 0.83, "Si8": 2.19}, "work_function_eV": {"the_layer_alone": 5.86, "with_it": 4.97}, "wavenumbers_cm-1": "253i 55 64 124 138 177 182 192 214 313 447 467 488 497 518 544 688 726 793 827 904 909 1043 1106 1194 1578 1595 1674 1947 2156 2172 2180 2184", "to_the_nearest_spectators_Å": ["H3–Cl(l) 2.67", "H7–Cl(l) 2.67", "Si1–Cl(l) 3.57"], "structure_Å": "Si1 0.00 0.00 1.47; H2 -1.52 0.01 1.64; H3 0.27 1.45 0.88; H4 0.67 -0.07 2.79; Si5 2.45 -2.27 1.43; H6 2.56 -3.87 1.41; H7 3.91 -2.03 0.80; Si8 2.76 -1.73 3.69; H9 2.97 -0.26 3.82; H10 1.54 -2.15 4.43; H11 3.96 -2.48 4.17; Si(s) 0.94 -1.54 -0.46; Ni(s) 0.49 0.74 -0.62; Ni(s) -1.36 -1.08 0.00; Ni(s) 3.24 -1.85 -0.68; Ni(s) 1.57 -3.86 0.05; Cl(l) 2.57 2.71 1.44; Cl(l) 5.15 0.25 1.44; Cl(l) -2.46 -2.58 1.41"}}, "notes": ["On the clean face's lowest proposed path DFT found no saddle, as it only falls towards the products, so there is no top to compare."], "doubts": ["Some of these results are doubtful; see the notes after them."], "notes_on_the_results": {"doubts": ["In rev-vdW-DF2 2 of 6 starts of Si3H8* didn't stay as they were. The lowest of those became SiH3SiH2SiH2* + H*, 0.06 eV above the given state, which may be short-lived.", "On PET-MAD 9 of 56 starts of Si3H8* broke up, so it may split where it reaches the slab, as most of those starts put it in a ready hole in the layer. Its state is only the lowest that stayed whole.", "On PET-MAD 71 of 112 starts of Si3H8* on the clean face broke up, so it may split as it lands. Its state is only the lowest that stayed whole."]}, "run_times": ["a search for a fragment's layers with the learned potential PET-MAD (86 atoms): 2,637 s on 16 vCPUs (AMD EPYC).", "anneals by molecular dynamics, and relaxations with a learned potential, and not DFT (78 atoms): 63 s on one shared H100.", "relaxations with a learned potential, and not DFT (78 atoms): 1 s on one shared H100.", "rev-vdW-DF2 relaxation of a slab in our DFT code, 5 runs (78 atoms): 54 to 109 s each on 16 vCPUs (AMD EPYC, Intel Xeon).", "rev-vdW-DF2 single point on a slab in our DFT code, with a search for lower electronic states, 4 runs (78 to 89 atoms): 24 to 285 s each on 16 vCPUs (AMD EPYC).", "a search for a fragment's poses with the learned potential PET-MAD (83 atoms): 1,081 s on 16 vCPUs (AMD EPYC).", "a search for a step's saddles with the learned potential PET-MAD, 2 runs (83 to 89 atoms): 1,404 to 1,722 s each on 16 vCPUs (AMD EPYC, Intel Xeon).", "a search for a fragment's poses among spectators with the learned potential PET-MAD (89 atoms): 686 s on 16 vCPUs (AMD EPYC).", "rev-vdW-DF2 search for a saddle and its ends in our DFT code, with the learned potential PET-MAD choosing the steps (89 atoms): 932 s on 16 vCPUs (AMD EPYC).", "r²SCAN+rVV10 single point on a slab in our DFT code, with a search for lower electronic states, 2 runs (78 to 89 atoms): 133 to 136 s each on 16 vCPUs (AMD EPYC).", "optB88-vdW single point on a slab in our DFT code, with a search for lower electronic states, 2 runs (78 to 89 atoms): 65 to 68 s each on 16 vCPUs (AMD EPYC).", "RPBE single point on a slab in our DFT code, with a search for lower electronic states, 2 runs (78 to 89 atoms): 33 to 35 s each on 16 vCPUs (AMD EPYC).", "rev-vdW-DF2 force constants of an adsorbate by finite differences in our DFT code, 2 runs (89 atoms): 501 to 1,001 s each on 16 vCPUs (AMD EPYC, Intel Xeon)."]}